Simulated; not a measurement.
{"material": "amorphous SiO₂/largely crystalline HfO₂ with an oxide layer of Na", "family": "dipole layers between amorphous silica and largely crystalline hafnia", "design": {"dopant": "Na", "codopant": null, "share": 50}, "added_cations_1e14_per_cm2": {"Na": 7.26}, "method": "Learned potentials made this structure. NEP89 quenched the two films, and PET-MAD relaxed them, and then, with every mass set to 25 u, melted the middle of the stack at 5000 K, held it at 3200 K for 4.5 ps, cooled it to 1400 K in 9 ps and then to 100 K, and relaxed it. r²SCAN at 500 eV (PAW, Γ point, dipole correction) then relaxed it for up to 12 steps, towards 0.12 eV/Å. Atoms tagged 0 stayed where the potentials put them, and those tagged 2 moved as one body. The undoped stacks' and crystalline oxides' values were calculated beforehand in the DFT code, with the same PAW files. A threshold shift is the vacuum step of a blank, which is the same stack with a layer of HfO₂, less this stack's.", "check_against_measurements": "This method missed its check: for six elements, differences between mean shifts were 0.32 V off, where 0.25 was allowed and predicting no change gives 0.44. That supports a large change's direction, and not its size. The other quantities are unchecked. No measured shift was compared for Na.", "limits": "There is no silicon channel, gate metal or fixed charge, and the layer was put at the interface by hand. The potentials have no explicit long-range electrostatics. PET-MAD's energies favour large dipoles more than r²SCAN's do, so it probably exaggerates differences between layers. The slab's free faces can set its gap. The melt's height is fixed by an assumed volume for each oxide, which the added thickness mostly repeats.", "note": "This is one small glass. Its step scatters from glass to glass by 0.6 to 1.2 V, depending on the layer, so only the mean of many is a prediction. A state's shares are as the DFT code divides it among the atoms, and another division would give other shares.", "zero_of_the_shifts": "The blank only adds HfO₂ to HfO₂, which should shift nothing, yet its vacuum step lies 0.26 ± 0.05 V from that of the stack with no layer, for an unknown cause. So the zero of these shifts is unsure by about that much, and those from the blank were mostly more negative than the measured ones.", "threshold_shift_of_all_cells_V": {"mean": -1.595, "standard_error": 0.097, "cells": 127, "mean_from_the_stack_with_no_layer": -1.33}, "r2SCAN": {"vacuum_step_hafnia_less_silica_eV": -0.314, "slab_gap_eV": 4.008, "highest_filled_state_shares": {"Si": 0.0, "O": 0.94, "Hf": 0.05, "Na": 0.01}, "lowest_empty_state_shares": {"Si": 0.2, "O": 0.61, "Hf": 0.02, "Na": 0.17}, "threshold_shift_V": -0.934, "largest_force_left_eV_per_angstrom": 0.11, "dopants": {"Na": {"effective_coordination_number": 4.25, "oxygen_bond_angstrom": 2.405, "share_of_its_oxygens_on_Si": 0.65, "share_of_its_oxygens_on_Hf": 0.42}}, "Si_O_Si_bridges": 45, "oxygens_on_one_Si": 7, "O_O_bonds": 0}, "structure_from_the_learned_potentials": {"cell_angstrom": [10.5, 10.5, 28.0], "elements": "Si O O O O O O Si O Si O O Si O Si Si O O O O O O O Si O Si Si Si O Si O O Si O Si O O O Si Si O O O O O O Si Si O O O O O O Si Si O O O O O Si Si O O O O Si O Si O Si Hf O O Hf O O Hf Hf Hf O O Hf O O Hf O O O O O O Hf Hf O O Hf O O O O O O O O Hf O O Hf O O Hf Hf O O Hf O O O O O O Hf O Hf O O O Hf O O O Hf Hf Hf Hf O O O O O Hf Hf Na Na O O Na Na Na Na O Na Na O", "tags": "111010101010111010011001010101100011111010010110000111001101001101000001211112221112221121212212111211121112221221221211222121111212212121212222111111111111", "positions_angstrom": [[9.634, 9.6, 14.591], [1.916, 0.009, 10.691], [1.302, 6.442, 13.315], [4.388, 4.452, 6.075], [3.784, 8.98, 9.554], [7.135, 4.186, 6.008], [0.204, 3.621, 11.894], [8.097, 5.47, 6.384], [4.411, 0.548, 11.519], [2.338, 1.19, 5.82], [6.319, 1.411, 9.823], [5.652, 2.505, 7.453], [5.162, 8.162, 9.556], [7.628, 6.592, 9.946], [10.268, 7.038, 13.142], [0.326, 8.301, 8.445], [6.158, 9.354, 10.058], [5.387, 7.601, 8.053], [7.51, 8.94, 6.986], [6.788, 0.203, 12.164], [3.958, 6.379, 12.914], [2.685, 3.723, 7.788], [7.8, 0.941, 7.577], [1.545, 3.813, 11.085], [9.202, 10.196, 5.431], [5.849, 0.242, 10.852], [0.176, 9.542, 5.762], [2.494, 6.513, 12.212], [9.549, 5.746, 5.683], [2.947, 1.312, 11.234], [9.891, 6.791, 11.52], [5.148, 8.707, 5.791], [6.307, 1.23, 8.224], [0.181, 9.492, 7.377], [2.459, 9.02, 10.43], [8.081, 9.65, 14.02], [9.451, 8.324, 9.316], [5.12, 7.007, 10.697], [7.388, 5.144, 9.16], [5.132, 10.328, 6.048], [10.422, 8.643, 13.502], [1.743, 5.409, 5.848], [5.978, 4.854, 8.289], [2.162, 5.381, 11.079], [0.517, 6.892, 7.654], [3.332, 1.669, 9.545], [5.456, 6.748, 12.309], [0.481, 6.482, 6.08], [0.49, 7.967, 5.295], [2.345, 2.781, 5.362], [3.814, 0.568, 5.502], [5.946, 8.256, 12.937], [1.441, 8.235, 9.525], [9.268, 6.294, 14.085], [2.765, 4.144, 6.217], [6.256, 7.944, 6.722], [7.606, 3.992, 10.207], [8.219, 8.629, 11.598], [8.501, 5.274, 7.959], [2.276, 1.057, 12.803], [6.557, 0.323, 5.385], [7.849, 10.387, 6.316], [7.25, 9.242, 12.719], [2.549, 8.116, 11.773], [1.267, 0.123, 5.19], [1.151, 3.018, 9.581], [5.297, 0.058, 7.673], [2.272, 2.344, 8.533], [1.971, 1.234, 7.403], [5.749, 4.013, 6.899], [7.004, 6.656, 6.104], [8.793, 7.537, 10.558], [9.979, 2.013, 22.375], [3.177, 0.47, 15.326], [4.185, 2.13, 17.504], [0.9, 5.506, 18.628], [2.91, 2.992, 11.508], [3.581, 3.762, 22.801], [2.138, 7.261, 21.28], [4.729, 5.51, 22.367], [3.062, 3.718, 16.829], [7.041, 1.814, 17.069], [4.758, 7.154, 18.763], [9.977, 5.513, 22.383], [5.979, 5.511, 20.782], [6.021, 0.26, 22.749], [0.698, 2.158, 18.657], [2.061, 3.722, 19.06], [8.829, 7.264, 22.81], [6.982, 8.974, 17.084], [8.832, 0.269, 22.809], [4.384, 9.17, 17.021], [8.83, 3.761, 22.805], [4.727, 9.008, 22.373], [1.773, 1.567, 14.662], [0.728, 9.006, 20.798], [6.865, 3.695, 19.038], [8.402, 3.453, 17.3], [10.43, 0.509, 14.51], [0.772, 3.764, 22.748], [7.315, 7.307, 19.133], [6.445, 5.572, 12.618], [9.507, 1.625, 17.751], [3.256, 9.009, 20.986], [10.002, 4.001, 18.478], [4.538, 0.19, 19.022], [0.718, 8.838, 18.639], [8.508, 2.014, 20.986], [0.772, 0.263, 22.748], [7.394, 7.263, 21.276], [9.293, 9.341, 18.548], [3.58, 7.261, 22.8], [9.979, 9.012, 22.385], [5.962, 5.606, 18.562], [8.507, 9.015, 20.998], [3.253, 5.511, 20.984], [8.238, 0.093, 17.401], [0.735, 2.012, 20.792], [4.69, 4.818, 17.263], [7.108, 0.247, 19.115], [0.727, 5.516, 20.796], [3.259, 2.01, 20.991], [6.021, 3.768, 22.748], [5.764, 1.837, 18.676], [3.581, 0.259, 22.804], [5.573, 8.952, 18.614], [1.705, 9.25, 17.053], [8.921, 3.722, 15.553], [1.905, 7.242, 19.202], [7.395, 0.264, 21.281], [10.203, 6.992, 17.966], [8.506, 5.514, 20.995], [6.02, 7.257, 22.744], [8.382, 7.525, 17.441], [7.392, 3.764, 21.276], [3.158, 0.162, 17.349], [4.727, 2.011, 22.38], [1.669, 0.316, 19.101], [5.981, 2.017, 20.797], [7.525, 5.676, 17.132], [0.771, 7.263, 22.758], [5.982, 9.007, 20.791], [2.143, 3.761, 21.275], [2.144, 0.26, 21.277], [8.642, 4.687, 12.213], [5.342, 3.83, 11.018], [1.645, 1.99, 16.918], [1.828, 5.33, 16.908], [9.437, 2.901, 9.78], [3.202, 7.256, 17.045], [3.897, 9.752, 13.61], [0.23, 0.163, 12.186], [9.348, 9.116, 16.092], [0.407, 4.802, 14.939], [7.393, 5.307, 14.748], [2.528, 3.401, 14.936]]}, "structure_after_r2SCAN": {"cell_angstrom": [10.5, 10.5, 28.0], "elements": "Si O O O O O O Si O Si O O Si O Si Si O O O O O O O Si O Si Si Si O Si O O Si O Si O O O Si Si O O O O O O Si Si O O O O O O Si Si O O O O O Si Si O O O O Si O Si O Si Hf O O Hf O O Hf Hf Hf O O Hf O O Hf O O O O O O Hf Hf O O Hf O O O O O O O O Hf O O Hf O O Hf Hf O O Hf O O O O O O Hf O Hf O O O Hf O O O Hf Hf Hf Hf O O O O O Hf Hf Na Na O O Na Na Na Na O Na Na O", "tags": "111010101010111010011001010101100011111010010110000111001101001101000001211112221112221121212212111211121112221221221211222121111212212121212222111111111111", "positions_angstrom": [[9.584, 9.269, 14.602], [1.892, -0.06, 10.621], [1.308, 6.229, 13.27], [4.388, 4.452, 6.075], [3.796, 8.924, 9.584], [7.135, 4.186, 6.008], [0.128, 3.613, 11.827], [8.097, 5.47, 6.384], [4.393, 0.468, 11.489], [2.338, 1.19, 5.82], [6.325, 1.344, 9.831], [5.652, 2.505, 7.453], [5.165, 8.094, 9.571], [7.618, 6.538, 9.948], [10.246, 6.732, 13.108], [0.326, 8.301, 8.445], [6.167, 9.277, 10.069], [5.387, 7.601, 8.053], [7.51, 8.94, 6.986], [6.772, 0.095, 12.171], [3.945, 6.292, 12.882], [2.685, 3.723, 7.788], [7.8, 0.941, 7.577], [1.5, 3.743, 11.067], [9.202, 10.196, 5.431], [5.841, 0.167, 10.853], [0.176, 9.542, 5.762], [2.485, 6.404, 12.173], [9.549, 5.746, 5.683], [2.903, 1.209, 11.25], [9.871, 6.634, 11.472], [5.148, 8.707, 5.791], [6.307, 1.23, 8.224], [0.181, 9.492, 7.377], [2.453, 8.948, 10.424], [8.043, 9.467, 14.034], [9.463, 8.291, 9.331], [5.103, 6.9, 10.665], [7.392, 5.1, 9.152], [5.132, 10.328, 6.048], [10.332, 8.323, 13.494], [1.743, 5.409, 5.848], [5.978, 4.854, 8.289], [2.187, 5.285, 11.019], [0.517, 6.892, 7.654], [3.32, 1.666, 9.556], [5.447, 6.615, 12.272], [0.481, 6.482, 6.08], [0.49, 7.967, 5.295], [2.345, 2.781, 5.362], [3.814, 0.568, 5.502], [5.949, 8.115, 12.872], [1.463, 8.169, 9.491], [9.269, 5.888, 13.993], [2.765, 4.144, 6.217], [6.256, 7.944, 6.722], [7.597, 3.901, 10.145], [8.25, 8.56, 11.588], [8.501, 5.274, 7.959], [2.255, 0.824, 12.794], [6.557, 0.323, 5.385], [7.849, 10.387, 6.316], [7.241, 9.124, 12.701], [2.504, 8.023, 11.762], [1.267, 0.123, 5.19], [1.13, 2.987, 9.554], [5.297, 0.058, 7.673], [2.272, 2.344, 8.533], [1.971, 1.234, 7.403], [5.749, 4.013, 6.899], [7.004, 6.656, 6.104], [8.806, 7.458, 10.551], [9.892, 1.394, 22.36], [3.146, -0.078, 15.309], [4.111, 1.537, 17.517], [0.799, 4.916, 18.61], [2.792, 2.864, 11.571], [3.494, 3.143, 22.787], [2.052, 6.642, 21.265], [4.642, 4.891, 22.353], [3.002, 3.16, 16.903], [6.97, 1.233, 17.046], [4.71, 6.552, 18.75], [9.89, 4.894, 22.369], [5.892, 4.892, 20.768], [5.934, -0.359, 22.734], [0.618, 1.553, 18.64], [1.98, 3.123, 19.038], [8.742, 6.645, 22.796], [6.916, 8.379, 17.069], [8.746, -0.35, 22.795], [4.319, 8.565, 17.0], [8.743, 3.142, 22.79], [4.641, 8.389, 22.359], [1.781, 1.101, 14.718], [0.642, 8.387, 20.784], [6.806, 3.088, 19.03], [8.335, 2.877, 17.271], [10.414, 0.149, 14.53], [0.685, 3.145, 22.733], [7.262, 6.697, 19.125], [6.398, 5.403, 12.562], [9.439, 1.034, 17.722], [3.17, 8.39, 20.971], [9.919, 3.394, 18.473], [4.464, -0.417, 19.004], [0.649, 8.237, 18.619], [8.421, 1.395, 20.971], [0.686, -0.356, 22.733], [7.307, 6.644, 21.262], [9.212, 8.718, 18.517], [3.494, 6.642, 22.786], [9.893, 8.393, 22.37], [5.921, 5.01, 18.565], [8.42, 8.396, 20.984], [3.166, 4.892, 20.97], [8.16, -0.481, 17.387], [0.648, 1.393, 20.778], [4.64, 4.222, 17.289], [7.032, -0.357, 19.098], [0.64, 4.897, 20.782], [3.172, 1.391, 20.977], [5.935, 3.149, 22.734], [5.697, 1.239, 18.662], [3.494, -0.36, 22.79], [5.504, 8.353, 18.598], [1.637, 8.653, 17.033], [8.894, 3.222, 15.548], [1.817, 6.634, 19.187], [7.308, -0.355, 21.267], [10.149, 6.404, 17.882], [8.419, 4.895, 20.98], [5.934, 6.638, 22.729], [8.312, 6.954, 17.449], [7.305, 3.145, 21.262], [3.1, -0.444, 17.33], [4.641, 1.392, 22.366], [1.594, -0.289, 19.08], [5.895, 1.398, 20.783], [7.461, 5.087, 17.121], [0.684, 6.644, 22.743], [5.895, 8.388, 20.776], [2.056, 3.142, 21.261], [2.057, -0.359, 21.263], [8.568, 4.57, 12.132], [5.333, 3.721, 11.029], [1.573, 1.414, 16.901], [1.751, 4.762, 16.915], [9.439, 2.763, 9.888], [3.136, 6.656, 17.026], [3.925, 9.41, 13.54], [0.236, -0.191, 12.208], [9.277, 8.672, 16.048], [0.376, 4.354, 14.876], [7.404, 4.834, 14.72], [2.546, 2.912, 14.99]]}, "run_times": ["melt and quench of 2 cells with the learned potential PET-MAD, 64 runs (156 atoms): 2,113 to 5,849 s each on 4 vCPUs (AMD EPYC, Intel Xeon).", "r²SCAN relaxation, 127 runs (156 atoms): 108 to 734 s each on 16 vCPUs (AMD EPYC, Intel Xeon).", "HSE06 single point, 4 runs (156 atoms): 373 to 751 s each on 16 vCPUs (AMD EPYC, Intel Xeon)."]}